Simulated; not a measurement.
{"formula": "CrNi3As4", "space_group": "P2/m", "property": "magnetic ground state among collinear orders", "method": {"name": "r²SCAN", "program": "dft", "known_error": "On metals of V to Ni other than oxides and halides in our tests, it told rightly whether a magnet has a net moment or is an antiferromagnet in 82 of 96, made strong magnets' net moments 14% too large on average, and gave moments to 13 of 22 that have no magnetic order. Its competing phases and elements may have used any of our builds. Put on one zero, their energies agreed within 0.13 meV per atom in nine of ten, but about one magnetic run in fifty ended in another state."}, "notes": ["The moments are spins alone, and a site's is that within a sphere whose radius is about 0.4 of its atom's shortest bond.", "A label such as Ni2 counts that element's sites, in the structure's order.", "r²SCAN puts the magnetic metals Cr, Fe and Co too low in energy beside many of their compounds, so one that has been made can seem unstable, most of all where that element is among its competing phases.", "Plain r²SCAN's moments in the antiferromagnetic metals that we tested were about right where the measured ones are large, but 1 to 2 μB too high where those are about 2 μB or less. Plain r²SCAN also gives moments, small or large, to many metals that have no magnetic order."], "caution": "Some of these results are doubtful; see the notes after them.", "structure": {"cell": {"a": 5.19, "b": 3.602, "c": 6.295, "beta": 90.04}, "sites": [["Cr", "1a", 0, 0, 0], ["Ni", "1d", 0.5, 0, 0], ["Ni", "1f", 0, 0.5, 0.5], ["Ni", "1h", 0.5, 0.5, 0.5], ["As", "2m", 0.2538, 0, 0.3405], ["As", "2n", 0.273, 0.5, 0.828]], "relaxed_in": "r²SCAN", "starting_structure": "a calculated one, made by putting other elements into a structure from the Materials Project or the Crystallography Open Database and relaxing it with the learned potential PET-OMat"}, "values": {"magnetic_order": "antiferromagnetic", "kind_of_order_is_decided_in_this_method": true, "net_moment_μB_per_formula_unit": 0.0, "site_moments_μB": {"Cr": [2.78, -2.78], "Ni2": [0.05, -0.05, 0.0], "As1": [0.04, -0.04], "As2": [0.06, -0.06, 0.0]}, "list_of_orders": [{"order": "the ground state's order (spins opposed in half of the Cr–Cr pairs at 3.62 Å, all at 5.18 Å, none at 6.28 Å and half at 6.32 Å)", "energy_meV_per_magnetic_atom": -28}, {"order": "spins opposed in none of the Cr–Cr pairs at 3.62 Å, all at 5.18 Å, all at 6.28 Å and all at 6.32 Å", "energy_meV_per_magnetic_atom": -26}, {"order": "spins opposed in half of the Cr–Cr pairs at 3.62 Å, all at 5.18 Å, half at 6.28 Å and half at 6.32 Å", "energy_meV_per_magnetic_atom": -23}, {"order": "spins opposed in all of the Cr–Cr pairs at 3.62 Å, all at 5.18 Å, none at 6.28 Å and none at 6.32 Å", "energy_meV_per_magnetic_atom": -18.7}, {"order": "parallel spins", "energy_meV_per_magnetic_atom": 0}]}, "ground_state": {"method": "r²SCAN", "program": "dft", "energy_above_hull_meV_per_atom": 43}, "notes_on_the_results": {"notes": ["By their coarse meshes of k-points, the list's energies can be several meV off.", "The crystal's relaxation began in space group Pm with 8 atoms in the primitive cell, and ended within 0.03 Å of the higher symmetry of space group P2/m.", "Spins are opposed in half of the Cr–Cr pairs at 3.60 Å and in all at 5.19 Å. The spins form (210) layers 2.1 Å apart, two up and two down.", "This is the lowest state found from 12 collinear starts. The list's distances and energies, per Cr, are from rougher runs with fewer k-points, on the structure relaxed from parallel spins. With the two compared states relaxed and with the full k-points, this state lies 36 meV per Cr below parallel spins. The list leaves out further states, from −14.4 up.", "In its magnetic order, a distortion shifts atoms by up to 0.04 Å, which is averaged out in the structure that is given."]}}